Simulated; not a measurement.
{"formula": "KTl2Cu2F7", "space_group": "I4/mmm", "property": "relaxed structure and formation energy", "method": {"name": "r²SCAN", "program": "our DFT code", "known_error": "On oxides and halides in our tests, it missed measured formation enthalpies by 0.07 eV per atom and volumes by 1% on average. Its competing phases and elements may have used any of our builds. Put on one zero, their energies agreed within 0.13 meV per atom in nine of ten, but about one magnetic run in fifty ended in another state."}, "notes": ["A learned potential took the relaxation's first steps, and DFT finished it. No distortion of lower symmetry was looked for, except any that an order of spins or orbitals brings, so the crystal may be unstable against one.", "The values with spin–orbit coupling rest on a further run, with no atom moved and the spins started along c. All the others leave it out. In our tests on six compounds, our DFT code and VASP differed by 0.01 eV per atom on average in the coupling's effect on the formation energy.", "The hull is built from a list of measured and predicted phases of these elements, in the same method. Most of those were relaxed by a learned potential and then loosely by DFT, which in a few left the potential's cell as it was.", "In our tests the cohesive energies of 22 transition metals missed by 0.4 eV per atom on average, and a compound carries its elements' errors in proportion.", "Without spin–orbit coupling, which lowers free atoms of Tl, Pb, Bi and Po, the cohesive energy is too high.", "The states at the Fermi level are averaged over about 0.1 eV.", "A label such as F1 counts that element's sites, in the structure's order.", "The formation energy is relative to bcc K, hcp Tl, fcc Cu and F₂ molecules.", "Our list of phases has no other structure of this formula, so none was compared.", "Without a U, r²SCAN can turn an insulating oxide or halide with moments into a metal.", "r²SCAN can give a metal moments that are too large, or that the real one lacks, and can choose the wrong order."], "caution": "Some of these results are doubtful; see the notes after them.", "values": {"formation_energy_eV_per_atom": -2.09, "energy_above_hull_meV_per_atom": 20, "cohesive_energy_eV_per_atom": 3.67, "band_gap_eV": 0.0, "states_at_fermi_level_per_eV_per_atom": 0.15, "unenhanced_sommerfeld_coefficient_mJ_per_K2_per_mol_of_atoms": 0.35, "density_g_per_cm3": 6.48, "volume_Å3_per_atom": 15.13, "magnetic_order": "antiferromagnetic", "kind_of_order_is_decided_in_this_method": true, "net_moment_μB_per_formula_unit": 0.0, "formation_energy_with_spin_orbit_eV_per_atom": -2.058, "band_gap_with_spin_orbit_eV": 0.0, "states_at_fermi_level_with_spin_orbit_per_eV_per_atom": 0.15, "dimensions_of_bonding": 3, "is_polar": false, "nearest_neighbours_Å": {"Cu–F": 1.91, "K–F": 2.81, "Tl–F": 2.86}, "neighbours": {"K": "12 F (8 at 2.81 and 4 at 2.91 Å) [KF₁₂ cuboctahedron]", "Tl": "9 F (4 at 2.86, 4 at 2.91 and 1 at 2.97 Å)", "Cu": "6 F (1 at 1.91, 1 at 1.94 and 4 at 2.06 Å) [CuF₆ octahedron]", "F1": "2 Cu at 1.94 Å (180° apart) and 4 K at 2.91 Å", "F2": "1 Cu at 1.91 Å and 5 Tl (4 at 2.91 and 1 at 2.97 Å)", "F3": "2 Cu at 2.06 Å (178° apart), 2 K at 2.81 Å and 2 Tl at 2.86 Å"}, "shortest_distances_of_other_pairs_Å": {"K–Cu": 3.5, "Tl–Cu": 3.51, "Cu–Cu": 3.88, "K–Tl": 3.9}, "lowest_mixture_of_other_formulas": [{"formula": "Tl2CuF4", "space_group": "Cmce", "share_of_atoms": 0.583, "formation_energy_eV_per_atom": -1.911, "structure_is_from": "our own calculations"}, {"formula": "KCuF3", "space_group": "I4/mcm", "share_of_atoms": 0.417, "formation_energy_eV_per_atom": -2.39, "structure_is_from": "the Materials Project"}], "energy_above_that_mixture_meV_per_atom": 20}, "structure": {"cell": {"a": 4.113, "c": 21.457}, "sites": [["K", "2a", 0, 0, 0], ["Tl", "4e", 0, 0, 0.1819], ["Cu", "4e", 0, 0, 0.4095], ["F", "2b", 0, 0, 0.5], ["F", "4e", 0, 0, 0.3206], ["F", "8g", 0, 0.5, 0.0892]], "relaxed_in": "r²SCAN", "before_relaxation": {"source": "a calculated one from the Alexandria database", "space_group": "I4/mmm", "cell": {"a": 4.135, "c": 22.092}, "sites": [["K", "2a", 0, 0, 0], ["Tl", "4e", 0, 0, 0.1838], ["Cu", "4e", 0, 0, 0.4086], ["F", "2b", 0, 0, 0.5], ["F", "4e", 0, 0, 0.3183], ["F", "8g", 0, 0.5, 0.0903]]}}, "notes_on_the_results": {"notes": ["Through its 9 F, Tl shares faces with 4 Tl and 4 Cu, edges with 4 Tl, and corners with 4 Tl and 1 Cu. Through its 6 F, Cu shares faces with 4 Tl, and corners with 1 Tl and 5 Cu (Cu–F–Cu 178 to 180°). That count leaves out K.", "The Cu ions lie on a symmetry axis and, by a rough count from the net moment, may have their d level partly filled, and no run started from a Jahn–Teller distortion that alternates from ion to ion. So r²SCAN could have missed a gap that needs such a distortion, or an order of the orbitals or charges."]}, "run_times": {"relaxation_and_ground_state": ["The learned potential PET-MAD, first guess at the structure, which DFT may not use (12 atoms): 13 s on 4 vCPUs (AMD EPYC).", "Our DFT code, r²SCAN single point, 7 runs: from 6 s (12 atoms, 64 k-points, spin-polarised) to 22 s (24 atoms, 72 k-points, spin-polarised, light settings) on 4 vCPUs (Intel Xeon), summing to 94 s.", "Our DFT code, r²SCAN single point, 4 runs (24 atoms, spin-polarised, light settings): from 9 s (72 k-points) to 16 s (100 k-points) on 16 vCPUs (Intel Xeon), summing to 46 s.", "Our DFT code, r²SCAN relaxation, 7 runs (spin-polarised): from 14 s (12 atoms, 243 k-points, 7 steps) to 81 s (24 atoms, 135 k-points, 10 steps) on 16 vCPUs, summing to 4.2 min.", "Our DFT code, r²SCAN single point with band energies (24 atoms, 288 k-points, bands at 77 k-points, spin-polarised): 34 s on 16 vCPUs (Intel Xeon).", "Our DFT code, r²SCAN single point with density of states (24 atoms, 50 k-points, 400-point k-mesh for the density of states, spin-polarised): 21 s on 16 vCPUs (Intel Xeon).", "Our DFT code, r²SCAN+SOC single point with density of states (24 atoms, 50 k-points, 400-point k-mesh for the density of states): 56 s on 16 vCPUs (Intel Xeon).", "Together these used 1.9 vCPU-hours."]}}